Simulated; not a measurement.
{"formula": "AlPSeS3", "space_group": "P1", "property": "lattice thermal conductivity", "of": {"temperature_K": 300}, "method": {"name": "the phonons' Boltzmann equation with three-phonon, four-phonon and isotope scattering, and wave-like tunnelling between branches, on forces from r²SCAN", "program": "The DFT code, phono3py 4.13 and FourPhonon 1.3, with our own scripts for the force constants", "known_error": "In our test of r²SCAN near 300 K on 44 crystals that are bonded in three dimensions, it lay typically 13% above single crystals' measured values and 50% above polycrystals', and one in ten was off by a factor of 2."}, "notes": ["Se and S are ordered here on sites with like surroundings, over which a real sample may mix them at random. The conductivity is the ordered model's. Scattering by disorder is left out, so the disordered alloy's may be several times lower, above all where it mixes unlike masses.", "The conductivity is a mean over directions, for the perfect lattice as it is at 0 K, whether or not that survives to this temperature.", "The force constants were fitted to the forces in 296 randomly displaced supercells, with Born charges found by perturbation theory with r²SCAN.", "The strongest bonds set the cubic forces' share, which says little of a loosely held atom.", "The carriers' medians are weighted by the heat that each mode carries, and that of the free path needn't be the product of the other two. These medians follow whichever modes still carry the heat, so more scattering can raise them.", "Branches are counted from the lowest at each wavevector.", "The phonons' mesh has 2,197 wavevectors, and a listed mode's share of the heat is that of all its equivalent wavevectors together. The modes nearest Γ also stand for the longer waves that the mesh misses, so their shares, and those of the lowest frequencies, depend on the mesh.", "Tunnelling between branches is in the conductivity, and is left out of the shares of the heat and of the medians.", "The grains' walls are taken to scatter every phonon. The values by axis within one grain include tunnelling.", "An element's sites are numbered in the order in which the structure lists them.", "Wavevectors q are in the reciprocal axes of the conventional cell.", "The remaining notes are on the crystal's structure and ground state.", "The gap in r²SCAN is typically 20 to 30% too narrow, by our tests."], "values": {"conductivity_W_per_m_K": 6.4, "conductivity_by_axis_W_per_m_K": {"a": 5.8, "b": 5.5, "c": 6.5}, "principal_conductivities_W_per_m_K": [5.4, 5.8, 8.0], "isotopically_pure_conductivity_W_per_m_K": 6.5, "conductivity_in_100_nm_grains_W_per_m_K": 3.9, "conductivity_by_axis_within_one_100_nm_grain_W_per_m_K": {"a": 3.7, "b": 3.5, "c": 3.9}, "frequency_below_which_heat_is_carried_in_100_nm_grains_cm-1": {"50%": 63, "90%": 173}, "percent_of_heat_by_the_lowest_three_branches_in_100_nm_grains": 77, "lattice_thermal_diffusivity_mm2_per_s": 4.4, "isochoric_heat_capacity_MJ_per_m3_K": 1.47, "heat_carriers": {"median_free_path_nm": 47, "median_speed_km_per_s": 2.4, "median_lifetime_ps": 18, "percent_of_heat_capacity_that_carries_half_the_heat": 1.8}, "frequency_below_which_heat_is_carried_cm-1": {"50%": 49, "90%": 122}, "percent_of_heat_by_frequency_cm-1": {"0 to 20": 11, "20 to 40": 27, "40 to 60": 24, "60 to 80": 16, "80 to 100": 8, "100 to 120": 3, "120 to 140": 1, "140 to 160": 1, "160 to 180": 2, "180 to 200": 2, "over 200": 4}, "percent_of_heat_by_branch": {"1": 29, "2": 28, "3": 28, "4": 3, "5": 2, "6": 2, "7 to 18": 8}, "modes_that_carry_the_most_heat": [{"branch": 3, "at": "q = (0, 0, 1/13)", "equivalent_wavevectors": 2, "frequency_cm-1": 25, "speed_km_per_s": 4.1, "lifetime_ps": 170, "percent_of_heat": 2.0}, {"branch": 3, "at": "q = (0, 1/13, −1/13)", "equivalent_wavevectors": 2, "frequency_cm-1": 26, "speed_km_per_s": 4.7, "lifetime_ps": 72, "percent_of_heat": 1.2}, {"branch": 3, "at": "q = (0, 1/13, 0)", "equivalent_wavevectors": 2, "frequency_cm-1": 24, "speed_km_per_s": 4.5, "lifetime_ps": 76, "percent_of_heat": 1.1}, {"branch": 3, "at": "q = (1/13, 0, 0)", "equivalent_wavevectors": 2, "frequency_cm-1": 26, "speed_km_per_s": 4.8, "lifetime_ps": 58, "percent_of_heat": 1.0}, {"branch": 1, "at": "q = (1/13, 0, −1/13)", "equivalent_wavevectors": 2, "frequency_cm-1": 12, "speed_km_per_s": 2.5, "lifetime_ps": 200, "percent_of_heat": 1.0}, {"branch": 1, "at": "q = (1/13, 0, 0)", "equivalent_wavevectors": 2, "frequency_cm-1": 12, "speed_km_per_s": 2.9, "lifetime_ps": 150, "percent_of_heat": 1.0}, {"branch": 3, "at": "q = (1/13, −1/13, 0)", "equivalent_wavevectors": 2, "frequency_cm-1": 24, "speed_km_per_s": 4.1, "lifetime_ps": 80, "percent_of_heat": 0.9}, {"branch": 3, "at": "q = (1/13, 0, −1/13)", "equivalent_wavevectors": 2, "frequency_cm-1": 26, "speed_km_per_s": 4.7, "lifetime_ps": 54, "percent_of_heat": 0.9}], "heat_capacity_weighted_anharmonic_linewidth_percent_of_frequency": 0.85, "cubic_forces_at_classical_thermal_displacements_percent_of_harmonic": 16, "four_phonon_percent_of_heat_carrying_phonons_scattering": 12, "tunnelling_percent_of_conductivity": 1}, "structure": {"cell": {"a": 5.64, "b": 5.745, "c": 5.917, "alpha": 117.84, "beta": 118.35, "gamma": 89.97}, "sites": [["Al", "1a", 0, 0, 0], ["P", "1a", 0.256, 0.7638, 0.5078], ["Se", "1a", 0.8875, 0.4089, 0.2497], ["S", "1a", 0.1552, 0.0951, 0.7521], ["S", "1a", 0.3489, 0.8582, 0.2584], ["S", "1a", 0.5971, 0.6664, 0.7526]], "relaxed_in": "r²SCAN", "starting_structure": "a calculated one from the Open Quantum Materials Database"}, "ground_state": {"method": "r²SCAN", "program": "dft", "energy_above_hull_meV_per_atom": 20, "magnetic_order": "none"}, "notes_on_the_results": {"notes": ["The direction of the lowest principal value lies 13° from b.", "The conductivity would be 15% higher without four-phonon scattering, and unchanged in the relaxation-time approximation.", "Our own correction for the longest sound waves, which phono3py's mesh samples poorly, gives 9% of the conductivity.", "By the fitted force constants, the lowest optical mode at Γ is 83 cm⁻¹, with 51% of its kinetic energy on Se and 40% on S (22% on S2 and 11% on S1); and the lowest mode of the waves that double the cell, at q = (0, 1/2, 1/2), is 43 cm⁻¹, with 49% of its kinetic energy on Se, 30% on S (15% on S3 and 13% on S1), 11% on Al and 11% on P. A mode can be low because its atoms are heavy, so these shares needn't show which atom is held most loosely.", "A separate calculation of its harmonic spectrum, by frozen waves, found no imaginary mode at its own wavevectors."]}, "run_times": {"this_property": ["Drawing of randomly displaced supercells: 3 s on 4 vCPUs (AMD EPYC).", "r²SCAN single point, 298 runs: from 6 s (18 atoms, 12 k-points) to 23 s (30 atoms, 12 k-points) on 4 vCPUs (AMD EPYC), summing to 64 min.", "r²SCAN single point, 2 runs (30 atoms, 16 k-points): 10 s each on 16 vCPUs (AMD EPYC).", "r²SCAN DFPT permittivity and Born charges with their ground state (6 atoms, 120 k-points, further k-points of its own for the field's response): 12 s on 16 vCPUs (AMD EPYC).", "phono3py and FourPhonon, phonon Boltzmann transport with three-phonon scattering and randomly sampled four-phonon processes, after a fit of force constants to given forces (6 atoms, 2,197 three-phonon q-points): 11 min on 16 vCPUs (AMD EPYC).", "Together these used 7.4 vCPU-hours."]}}